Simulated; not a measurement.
{"formula": "Rb2GaAlTe4", "space_group": "Fddd", "property": "relaxed structure and formation energy", "method": {"name": "r²SCAN+rVV10", "program": "dft"}, "notes": ["A learned potential took the relaxation's first steps, and DFT finished it. No distortion of lower symmetry was looked for, except any that an order of spins or orbitals brings, so the crystal may be unstable against one.", "The values with spin–orbit coupling rest on a further run, with no atom moved. All the others leave it out.", "The hull is built from a list of measured and predicted phases of these elements, in the same method. Most of those were relaxed by a learned potential and then loosely by DFT, which in a few left the potential's cell as it was.", "Our list of phases has no other structure of this formula, so none was compared.", "The gap in r²SCAN+rVV10 is typically 20 to 30% too narrow, by our tests."], "values": {"formation_energy_eV_per_atom": -0.861, "energy_above_hull_meV_per_atom": 47, "cohesive_energy_eV_per_atom": 3.17, "band_gap_eV": 1.53, "gap_is_direct": false, "least_direct_gap_eV": 1.74, "density_g_per_cm3": 4.24, "volume_Å3_per_atom": 38.06, "magnetic_order": "none", "formation_energy_with_spin_orbit_eV_per_atom": -0.854, "band_gap_with_spin_orbit_eV": 1.51, "least_direct_gap_with_spin_orbit_eV": 1.7, "dimensions_of_bonding": 3, "is_polar": false, "nearest_neighbours_Å": {"Al–Te": 2.62, "Ga–Te": 2.63, "Rb–Te": 3.86}, "neighbours": {"Rb": "8 Te at 3.86 to 3.95 Å", "Ga": "4 Te at 2.63 Å [GaTe₄ tetrahedron, angles 103 to 114°]", "Al": "4 Te at 2.62 Å [AlTe₄ tetrahedron, angles 104 to 113°]", "Te": "1 Al at 2.62 Å, 1 Ga at 2.63 Å (Al–Te–Ga 77°) and 4 Rb at 3.86 to 3.95 Å"}, "shortest_distances_of_other_pairs_Å": {"Ga–Al": 3.26}, "lowest_mixture_of_other_formulas": [{"formula": "RbAlTe2", "space_group": "C2/c", "share_of_atoms": 0.5, "formation_energy_eV_per_atom": -0.967, "structure_is_from": "Alexandria"}, {"formula": "RbGaTe2", "space_group": "C2/c", "share_of_atoms": 0.5, "formation_energy_eV_per_atom": -0.849, "structure_is_from": "Alexandria"}], "energy_above_that_mixture_meV_per_atom": 47}, "structure": {"origin_choice": 2, "cell": {"a": 6.521, "b": 14.533, "c": 25.703}, "sites": [["Rb", "16g", 0.125, 0.125, 0.4414], ["Ga", "8a", 0.125, 0.125, 0.125], ["Al", "8b", 0.125, 0.125, 0.625], ["Te", "32h", 0.1226, 0.2761, 0.9323]], "relaxed_in": "r²SCAN+rVV10", "before_relaxation": {"source": "a calculated one from the Alexandria database", "space_group": "Fddd", "origin_choice": 2, "cell": {"a": 6.649, "b": 15.236, "c": 26.007}, "sites": [["Rb", "16g", 0.125, 0.125, 0.441], ["Ga", "8a", 0.125, 0.125, 0.125], ["Al", "8b", 0.125, 0.125, 0.625], ["Te", "32h", 0.122, 0.2784, 0.9311]]}}, "notes_on_the_results": {"notes": ["Through its 4 Te, Ga shares edges with 2 Al. Through its 4 Te, Al shares edges with 2 Ga. That count leaves out Rb.", "The formation energy is relative to bcc Rb, α-Ga, fcc Al and trigonal Te.", "No moments survive from a start with parallel spins.", "The band gap is indirect, from Γ to a point near k = (0.3, 1, 1). The least direct gap lies at a point near k = (0.36, 1, 1). Here k is in the reciprocal axes of the conventional cell."], "on_the_method": {"known_error": "On compounds with a large volume per atom in our tests, it missed measured formation enthalpies by 0.06 eV per atom and volumes by 1.7% on average. Its competing phases and elements may have used any of our builds. Put on one zero, their energies agreed within 0.13 meV per atom in nine of ten, but about one magnetic run in fifty ended in another state."}}, "run_times": {"relaxation_and_ground_state": ["The learned potential PET-MAD, first guess at the structure, which DFT may not use (16 atoms): 9 s on 4 vCPUs (Intel Xeon).", "r²SCAN+rVV10 single point, 2 runs (16 atoms): 33 s (12 k-points) and 45 s (20 k-points, spin-polarised) on 4 vCPUs (Intel Xeon).", "r²SCAN+rVV10 relaxation, 2 runs (16 atoms): 14 s (20 k-points, 6 steps) and 19 s (81 k-points, 2 steps) on 16 vCPUs (Intel Xeon).", "r²SCAN+rVV10 single point with band energies, 3 runs (16 atoms, 20 k-points): from 19 s (bands at 33 k-points) to 28 s (bands at 50 k-points) on 16 vCPUs (Intel Xeon), summing to 69 s.", "r²SCAN+rVV10 single point with band energies (16 atoms, 20 k-points, bands at 8 k-points): 58 s on 4 vCPUs (Intel Xeon).", "r²SCAN+rVV10+SOC single point with band energies (16 atoms, 12 k-points, bands at 13 k-points): 27 s on 16 vCPUs (Intel Xeon).", "Together these used 44 vCPU-minutes."]}}